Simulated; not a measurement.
{"title": "On SnF₄(001), one Sn atom takes 4 I in exchange for the surface's halide", "sort": "ligand exchange", "process": "A model of a step in thermal atomic layer etching. Materials and reagents are varied systematically, so this pair needn't be a known or workable etch.", "surface": "SnF₄(001). The reacting atom is one of the top Sn atoms, chosen for its low coordination. It starts with 6 F as neighbours, of which 2 F are terminal.", "notation": "Each energy is that of its equation's right side less the left, so it's negative where energy is released. What isn't in square brackets is a gas.", "series": [{"series": "On fluorides and fluorinated surfaces, a metal atom takes 4 I in exchange for the surface's halide", "what_changes": "the surface", "here": "SnF₄(001)"}, {"series": "On SnF₄(001), one Sn atom takes 4 of an anionic ligand in exchange for the surface's halide", "what_changes": "the ligand", "here": "I"}, {"series": "On SnF₄(001), one Sn atom takes one I after another", "what_changes": "their number", "here": 4}, {"series": "On fluorides and fluorinated surfaces, a metal atom takes as many I as its valence", "what_changes": "the surface", "here": "SnF₄(001)"}], "method": {"slab": "The slab was cut from the crystal, at r²SCAN+rVV10's lattice, as a stoichiometric and nonpolar one whose ending the learned potential PET-MAD chose. Both its sides were relaxed in r²SCAN+rVV10 before its lowest atoms were held. For this record DFT relaxed all but the 40 held atoms of the slab's 150 (Sn₃₀F₁₂₀), in a periodic cell of 12.84 by 12.84 Å at 90° (1.65 nm²) that is 30 Å high.", "dft": "Plane-wave PAW DFT in our DFT code, with a cutoff of 570 eV (around which the plane waves fade out), the Γ point alone, Gaussian smearing of 0.02 eV and a dipole correction. Each gas is one molecule in a box, at the same cutoff. Structures were converged on r²SCAN+rVV10's own forces, to 0.03 eV/Å unless a doubt says otherwise, by our optimiser, in which a learned potential only chooses the next point. Each energy is then a single point with a search for lower electronic states, magnetic ones included. The values in HSE06-D3(BJ), rev-vdW-DF2, RPBE and ωB97M-V are such single points on r²SCAN+rVV10's structures, and not those methods' own minima or saddles. RPBE has no dispersion term, so can put a state that dispersion binds, as it does a large adsorbed molecule, far too high.", "search": "Each changed surface was searched with the potential PET-MAD-S 1.6, learned from r²SCAN without spin, with D3(BJ) added, in 432 to 480 relaxations from random starts, short hot dynamics, ligands placed anew and hops of anions. Only forms in which every ligand is whole and bonded to the reacting atom, and no other metal atom has moved by over 1.6 Å, were counted. Those counts include a deeper search, from new starts and with more moves of anions, for the surface with 3 I on its Sn atom and 3 F fewer, the surface with 4 I on its Sn atom and 4 F fewer and the surface without its Sn atom and 4 F. The vacancy was also searched without the limit on moves, which gained 0.1 eV at most. Molecules' shapes and spins were searched with the learned potential OrbMol-v2. DFT relaxed the lowest one or few of each, and its own lowest is given. A lower form may exist.", "crystal": "The bulk crystal is SnF₄ in the space group I4/mmm, relaxed in r²SCAN+rVV10, with a 6×6×7 mesh of k-points."}, "known_errors": ["This sort missed our check against the temperatures at which chlorosilanes and TiCl₄ begin to etch fluoride powders, which tests only an order. Over 17 cases, the energy of an atom's whole removal from one flat face in r²SCAN+rVV10 put 28 of 38 like pairs (74%) in the measured order, where the mark was 75% and chance gives 50%. Those cases rest on seven slabs, and no other ligand or sort of surface was tested.", "A search with twice the effort and another seed led DFT to a form of one of the changed surfaces over 0.1 eV lower in 11 of 46 repeated cases (by up to 1.33 eV). Those repeats were made without any deeper search. On halides, slabs with 1.5 to 2.1 times the atoms changed 12 cases' energies by 0.076 eV on average (2.1% of their mean size), and by at most 0.22. VASP, on the same structures and where it found the same total moments, changed 26 cases' energies by 0.035 eV on average (1.3% of their mean size), and by at most 0.18. A finer k-mesh changed 24 cases' energies by 0.007 eV on average (0.2% of their mean size), and by at most 0.08.", "With two or more ligands on the atom, one search alone can miss a far lower form. ", "Molecules and crystals passed our check of the changes between like cases, against measured or tabulated enthalpies, which include the vibrations that these energies lack. r²SCAN+rVV10's mean errors, with their shares of the enthalpies' mean size, were 0.17 eV (5%) for 19 sublimations of halides, 0.10 eV (9%) for 13 gaseous dimers and adducts, 0.31 eV (33%) for 9 gas reactions that each exchange two to four F for Cl (half of it from InF₃ alone) and 0.33 eV (35%) for 4 reactions that form gaseous acetylacetonates. In the first two groups its values mostly lie above the enthalpies. On r²SCAN+rVV10's structures the four shares were 4, 8, 50 and 52% in HSE06-D3(BJ); 11, 10, 39 and 46% in rev-vdW-DF2; 43, 42, 41 and 53% in RPBE; 4, 5, 35 and 24% in ωB97M-V.", "Energies are electronic ones, extrapolated to no smearing, with no zero-point, thermal or entropy terms and no spin–orbit coupling. They hold for this slab and coverage, and the slab's size wasn't varied for this case.", "These are differences between minima. No barrier was calculated, nor any decomposition of the ligands, and each gas is the one written molecule, though some would condense or form larger ones."], "values": [{"quantity": "energy to take up the last ligand from its acid", "definition": "[the surface with 3 I on its Sn atom and 3 F fewer] + HI → [the surface with 4 I on its Sn atom and 4 F fewer] + HF", "eV": {"r²SCAN+rVV10": -0.06, "HSE06-D3(BJ)": -0.45, "rev-vdW-DF2": -0.29, "RPBE": -0.16, "ωB97M-V": -0.05}, "agreement": "The 4 methods with dispersion agree on the sign, and span 0.40 eV. RPBE, without dispersion, has the same sign as r²SCAN+rVV10."}, {"quantity": "energy for the atom to leave with its ligands", "definition": "[the surface with 4 I on its Sn atom and 4 F fewer] → [the surface without its Sn atom and 4 F] + SnI₄", "eV": {"r²SCAN+rVV10": 1.82, "HSE06-D3(BJ)": 1.87, "rev-vdW-DF2": 1.46, "RPBE": -0.42, "ωB97M-V": 1.56}, "agreement": "The 4 methods with dispersion agree on the sign, and span 0.41 eV, or 23% of r²SCAN+rVV10's value. RPBE, without dispersion, has the opposite sign to r²SCAN+rVV10."}, {"quantity": "energy for the atom to leave as its plain halide", "definition": "[the starting surface] → [the surface without its Sn atom and 4 F] + SnF₄", "eV": {"r²SCAN+rVV10": 4.56, "HSE06-D3(BJ)": 4.04, "rev-vdW-DF2": 3.28, "RPBE": 1.47, "ωB97M-V": 4.3}, "agreement": "The 4 methods with dispersion agree on the sign, and span 1.28 eV, or 28% of r²SCAN+rVV10's value. RPBE, without dispersion, has the same sign as r²SCAN+rVV10."}, {"quantity": "energy of the whole removal from this site", "definition": "[the starting surface] + 4 HI → [the surface without its Sn atom and 4 F] + SnI₄ + 4 HF", "eV": {"r²SCAN+rVV10": 2.03, "HSE06-D3(BJ)": 0.91, "rev-vdW-DF2": 0.72, "RPBE": -0.96, "ωB97M-V": 1.71}, "agreement": "The 4 methods with dispersion agree on the sign, and span 1.31 eV, or 65% of r²SCAN+rVV10's value. RPBE, without dispersion, has the opposite sign to r²SCAN+rVV10."}, {"quantity": "energy of the whole removal from the bulk crystal", "definition": "[one Sn atom's share of the bulk crystal] + 4 HI → SnI₄ + 4 HF", "eV": {"r²SCAN+rVV10": -0.4, "HSE06-D3(BJ)": -1.39, "rev-vdW-DF2": -1.09, "RPBE": -2.13, "ωB97M-V": -0.63}, "agreement": "The 4 methods with dispersion agree on the sign, and span 0.99 eV, at least twice the size of r²SCAN+rVV10's value. RPBE, without dispersion, has the same sign as r²SCAN+rVV10."}, {"quantity": "energy to take up the last ligand from another reagent", "definition": "[the surface with 3 I on its Sn atom and 3 F fewer] + SiI₄ → [the surface with 4 I on its Sn atom and 4 F fewer] + SiFI₃", "eV": {"r²SCAN+rVV10": -0.64, "HSE06-D3(BJ)": -0.83, "rev-vdW-DF2": -0.79, "RPBE": -0.65, "ωB97M-V": -0.62}, "agreement": "The 4 methods with dispersion agree on the sign, and span 0.21 eV, or 33% of r²SCAN+rVV10's value. RPBE, without dispersion, has the same sign as r²SCAN+rVV10."}, {"quantity": "energy of the whole removal from this site by that reagent", "definition": "[the starting surface] + 4 SiI₄ → [the surface without its Sn atom and 4 F] + SnI₄ + 4 SiFI₃", "eV": {"r²SCAN+rVV10": -0.25, "HSE06-D3(BJ)": -0.58, "rev-vdW-DF2": -1.28, "RPBE": -2.89, "ωB97M-V": -0.59}, "agreement": "The 4 methods with dispersion agree on the sign, and span 1.03 eV, at least twice the size of r²SCAN+rVV10's value. RPBE, without dispersion, has the same sign as r²SCAN+rVV10."}], "notes": ["In the search for the surface with 3 I on its Sn atom and 3 F fewer, the learned potential met a form 1.74 eV below its own lowest, in which a ligand broke up or bonded to another atom than a metal's, and which DFT didn't calculate. That form was passed over, so the state may be metastable.", "With 3 I, the Sn atom has moved 2.0 Å from its site, and is already partly removed.", "In the search for the surface with 4 I on its Sn atom and 4 F fewer, the learned potential met a form 2.14 eV below its own lowest, in which a ligand broke up or bonded to another atom than a metal's, and which DFT didn't calculate. That form was passed over, so the state may be metastable.", "With 4 I, the Sn atom has moved 2.1 Å from its site, and is already partly removed."], "states": {"about": "All of these are r²SCAN+rVV10's, unless a key names another method. An atom's number is its place in the cell, and a bonded neighbour is any atom within about 1.3 times the sum of the covalent radii. A slab's gap and edges are those of the whole thin slab at its k-points, surface states and underside included, so they aren't the material's own. Where a molecule has no bound empty level, its LUMO is a state of its box. The dipole is the whole cell's, and is positive where its positive end is on top. Numbers differ from state to state. Positions are those of the reacting atom, its ligands and their bonded neighbours, or of the atoms around a vacancy, with the vacuum along +z.", "each": [{"state": "the starting surface", "formula": "Sn₃₀F₁₂₀", "bonded_neighbours_Å": {"Sn13": "F79 1.87, F80 1.89, F78 2.03, F83 2.03, F117 2.03, F92 2.03"}, "bonds_that_tie_it_to_the_surface_Å": {"Sn13": [2.03, 2.03, 2.03, 2.03]}, "bader_charges_e": {"Sn13": 2.87}, "gap_eV": {"r²SCAN+rVV10": 4.47, "HSE06-D3(BJ)": 5.94}, "band_edges_from_the_vacuum_eV": {"r²SCAN+rVV10": {"highest_filled": -11.32, "lowest_empty": -6.85}, "HSE06-D3(BJ)": {"highest_filled": -12.55, "lowest_empty": -6.61}}, "dipole_e_Å": 0.0, "positions_Å": "Sn13 6.42 0.00 15.54; F78 7.06 1.93 15.56; F79 6.42 0.00 17.41; F80 6.42 0.00 13.65; F83 8.35 -0.64 15.56; F92 5.78 -1.93 15.56; F117 4.49 0.64 15.56"}, {"state": "the surface with 3 I on its Sn atom and 3 F fewer", "formula": "Sn₃₀I₃F₁₁₇", "other_starts_relaxed_by_dft_lie_higher_by_eV": [0.0, 0.0, 0.32], "bonded_neighbours_Å": {"Sn13": "F78 2.07, F79 2.27, I150 2.64, I148 2.67, I149 2.81"}, "bonds_that_tie_it_to_the_surface_Å": {"Sn13": [2.07, 2.27]}, "ligands'_bonds_to_metal_atoms_Å": ["I: I148–Sn13 2.67", "I: I149–Sn10 2.88, I149–Sn13 2.81", "I: I150–Sn13 2.64"], "rise_from_its_starting_place_Å": 1.8, "bader_charges_e": {"Sn13": 1.71, "I148": -0.17, "I149": -0.18, "I150": -0.17, "sum over the ligands": -0.52}, "gap_eV": {"r²SCAN+rVV10": 1.44, "HSE06-D3(BJ)": 2.14}, "dipole_e_Å": 0.84}, {"state": "the surface with 4 I on its Sn atom and 4 F fewer", "formula": "Sn₃₀I₄F₁₁₆", "other_starts_relaxed_by_dft_lie_higher_by_eV": [0.07, 0.11, 0.11], "bonded_neighbours_Å": {"Sn13": "F113 2.16, F77 2.36, I147 2.66, I150 2.68, I148 2.87, I149 2.96"}, "bonds_that_tie_it_to_the_surface_Å": {"Sn13": [2.16, 2.36]}, "ligands'_bonds_to_metal_atoms_Å": ["I: I147–Sn13 2.66", "I: I148–Sn10 2.85, I148–Sn13 2.87", "I: I149–Sn4 2.87, I149–Sn13 2.96", "I: I150–Sn13 2.68"], "rise_from_its_starting_place_Å": 1.96, "bader_charges_e": {"Sn13": 1.62, "I147": -0.18, "I148": -0.18, "I149": -0.24, "I150": -0.24, "sum over the ligands": -0.84}, "gap_eV": {"r²SCAN+rVV10": 1.23, "HSE06-D3(BJ)": 1.94}, "band_edges_from_the_vacuum_eV": {"r²SCAN+rVV10": {"highest_filled": -7.31, "lowest_empty": -6.07}, "HSE06-D3(BJ)": {"highest_filled": -7.78, "lowest_empty": -5.83}}, "dipole_e_Å": 0.67, "positions_Å": "Sn4 10.34 -1.44 16.18; Sn10 7.67 3.71 15.51; Sn13 5.67 -0.18 17.50; F77 5.66 -1.92 15.91; F113 4.28 0.41 15.96; I147 3.93 -1.66 18.87; I148 7.22 0.90 15.34; I149 8.21 -1.56 18.11; I150 5.65 2.06 18.98"}, {"state": "HI", "formula": "HI", "bonded_neighbours_Å": {"H1": "I2 1.61"}, "bader_charges_e": {"H1": -0.06, "I2": 0.06}}, {"state": "HF", "formula": "HF", "bonded_neighbours_Å": {"H1": "F2 0.92"}, "bader_charges_e": {"H1": 0.72, "F2": -0.72}}, {"state": "the surface without its Sn atom and 4 F", "formula": "Sn₂₉F₁₁₆", "other_starts_relaxed_by_dft_lie_higher_by_eV": [0.0, 0.07, 0.16], "bonded_neighbours_Å": {"F82": "Sn4 1.90", "F78": "Sn21 1.90", "F77": "Sn10 1.86", "F79": "Sn20 1.90", "Sn21": "F113 1.88, F78 1.90, F114 1.92, F123 2.08, F112 2.10, F143 2.13", "Sn15": "F92 1.86, F93 1.88, F102 2.00, F124 2.01, F91 2.04", "Sn10": "F77 1.86, F70 1.88, F67 2.00, F68 2.01, F69 2.04", "Sn20": "F105 1.89, F79 1.90, F111 2.02, F75 2.03, F99 2.04, F110 2.04"}, "gap_eV": {"r²SCAN+rVV10": 3.42, "HSE06-D3(BJ)": 4.88}, "dipole_e_Å": 0.05, "positions_Å": "Sn10 7.72 16.62 15.20; Sn15 5.11 9.08 15.18; Sn20 5.14 15.41 11.73; Sn21 2.71 14.12 15.61; F77 7.22 15.30 16.40; F78 4.50 13.52 15.63; F79 5.30 15.49 13.62; F82 8.34 12.18 15.63"}, {"state": "SnI₄", "formula": "SnI₄", "bonded_neighbours_Å": {"Sn1": "I3 2.68, I5 2.68, I4 2.68, I2 2.68"}, "bader_charges_e": {"Sn1": 1.3, "I2": -0.33, "I3": -0.33, "I4": -0.33, "I5": -0.33}, "homo_lumo_gap_eV": {"r²SCAN+rVV10": 2.84, "HSE06-D3(BJ)": 3.5}, "positions_Å": "Sn1 8.21 7.24 7.57; I2 6.35 6.14 6.00; I3 7.78 9.88 7.76; I4 8.08 6.14 10.01; I5 10.64 6.81 6.53"}, {"state": "SnF₄", "formula": "SnF₄", "bonded_neighbours_Å": {"Sn1": "F5 1.88, F4 1.88, F2 1.88, F3 1.88"}, "bader_charges_e": {"Sn1": 2.72, "F5": -0.68}}, {"state": "SiI₄", "formula": "SiI₄", "bonded_neighbours_Å": {"Si1": "I5 2.44, I3 2.44, I2 2.44, I4 2.44"}, "bader_charges_e": {"Si1": 2.04, "I5": -0.51}}, {"state": "SiFI₃", "formula": "SiI₃F", "bonded_neighbours_Å": {"Si1": "F2 1.58, I5 2.42, I3 2.42, I4 2.42"}, "bader_charges_e": {"Si1": 2.5, "F2": -0.87, "I5": -0.54}}]}, "run_times": ["r²SCAN+rVV10 relaxation in our DFT code, with the learned potential PET-MAD choosing the steps, 18 runs (145 to 150 atoms): 55 to 273 s each on 16 vCPUs (AMD EPYC, Intel Xeon).", "r²SCAN+rVV10 single point in our DFT code, with a search for lower electronic states, 18 runs (145 to 150 atoms): 74 to 409 s each on 16 vCPUs (AMD EPYC, AMD EPYC 9755, Intel Xeon, Intel Xeon 6975P-C).", "search for low forms with the learned potential PET-MAD and D3(BJ), 11 runs (145 to 150 atoms): 1,527 to 8,498 s each on 16 vCPUs (AMD EPYC, Intel Xeon).", "search for low forms with the learned potential PET-MAD and D3(BJ) (150 atoms): 3,029 s on 32 vCPUs (AMD EPYC).", "rev-vdW-DF2 single point in our DFT code, with a search for lower electronic states, 5 runs (145 to 150 atoms): 54 to 177 s each on 16 vCPUs (AMD EPYC, Intel Xeon).", "RPBE single point in our DFT code, with a search for lower electronic states, 5 runs (145 to 150 atoms): 41 to 105 s each on 16 vCPUs (AMD EPYC, Intel Xeon).", "HSE06-D3(BJ) single point in our DFT code, with a search for lower electronic states, 2 runs (145 to 150 atoms): 19 to 20 s each on one H200.", "ωB97M-V single point in our DFT code, with a search for lower electronic states, 2 runs (145 to 150 atoms): 34 to 40 s each on one H200.", "HSE06-D3(BJ) single point in our DFT code, with a search for lower electronic states, 2 runs (150 atoms): 23 to 24 s each on one H100.", "ωB97M-V single point in our DFT code, with a search for lower electronic states, 2 runs (150 atoms): 46 to 51 s each on one H100.", "search for a molecule's low forms with the learned potential OrbMol-v2, 6 runs (2 to 5 atoms): 9 to 16 s each on 8 vCPUs (AMD EPYC).", "r²SCAN+rVV10 relaxation of a molecule in our DFT code, with the learned potential OrbMol-v2 choosing the steps, 6 runs (2 to 5 atoms): 12 to 48 s each on 16 vCPUs (AMD EPYC, Intel Xeon).", "r²SCAN+rVV10 single point of a molecule in our DFT code, with a search for lower electronic states, 6 runs (2 to 5 atoms): 32 to 56 s each on 8 vCPUs (AMD EPYC, AMD EPYC 9755).", "rev-vdW-DF2 single point of a molecule in our DFT code, with a search for lower electronic states, 6 runs (2 to 5 atoms): 18 to 34 s each on 8 vCPUs (AMD EPYC, AMD EPYC 9755).", "RPBE single point of a molecule in our DFT code, with a search for lower electronic states, 6 runs (2 to 5 atoms): 9 to 16 s each on 8 vCPUs (AMD EPYC, AMD EPYC 9755).", "HSE06-D3(BJ) single point of a molecule in our DFT code, with a search for lower electronic states, 2 runs (2 atoms): 19 to 23 s each on 8 vCPUs (AMD EPYC).", "ωB97M-V single point of a molecule in our DFT code, with a search for lower electronic states, 2 runs (2 atoms): 66 to 90 s each on 8 vCPUs (AMD EPYC).", "HSE06-D3(BJ) single point of a molecule in our DFT code, with a search for lower electronic states (5 atoms): 10 s on one H100.", "ωB97M-V single point of a molecule in our DFT code, with a search for lower electronic states (5 atoms): 13 s on one H100.", "HSE06-D3(BJ) single point of a molecule in our DFT code, with a search for lower electronic states, 3 runs (5 atoms): 10 to 17 s each on one H200.", "ωB97M-V single point of a molecule in our DFT code, with a search for lower electronic states, 3 runs (5 atoms): 13 to 20 s each on one H200.", "HSE06-D3(BJ) single point in our DFT code, with a search for lower electronic states (145 atoms): 587 s on 16 vCPUs (Intel Xeon 6975P-C).", "ωB97M-V single point in our DFT code, with a search for lower electronic states (145 atoms): 1,337 s on 16 vCPUs (AMD EPYC).", "r²SCAN+rVV10 single point of the bulk crystal in our DFT code, with a search for lower electronic states (5 atoms): 7 s on 16 vCPUs (AMD EPYC).", "rev-vdW-DF2 single point of the bulk crystal in our DFT code, with a search for lower electronic states (5 atoms): 5 s on 16 vCPUs (AMD EPYC).", "RPBE single point of the bulk crystal in our DFT code, with a search for lower electronic states (5 atoms): 6 s on 16 vCPUs (AMD EPYC).", "HSE06-D3(BJ) single point of the bulk crystal in our DFT code, with a search for lower electronic states (5 atoms): 16 s on one H200.", "ωB97M-V single point of the bulk crystal in our DFT code, with a search for lower electronic states (5 atoms): 18 s on one H100."]}